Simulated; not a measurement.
{"formula": "UTeCl9", "space_group": "P-1", "property": "orbital make-up of the electronic states", "method": {"name": "r²SCAN+rVV10, with Löwdin's projections of the states", "program": "our DFT code", "known_error": "In our tests on 61 crystals, our DFT code and VASP agreed within 0.05 eV on a centre and 1 point on a share nine times in ten, but another choice of orbitals often changes a share by 10 to 60% of itself, and typically moves a centre by 0.1 eV, or by 0.3 for an early metal's d and 0.7 for a metal's p."}, "notes": ["Our DFT code projects the states on free atoms' orbitals, made orthogonal by Löwdin's method, and our own script averages over energy, so counts and shares are approximate.", "A shell's centre is the mean energy of the middle 80% of its filled states, over all its element's atoms, and its marks are the means around their 10% and 90% points. Its count includes its share of the bonds, so a formally empty shell has one too.", "Energies are from the valence-band top, and states are counted down to −12 eV, or −17 for U 6d, Te 5s, Te 5p and Cl 3p. A shell may have gaps between its marks, so its centre is a mean and needn't be a level. Weight in a distant band can pull a mark far out, and the centre too.", "In reality the 5f states of U are much changed by spin–orbit coupling and by correlation, which are left out, so their figures are only a rough guide.", "The shares of the highest filled and the lowest empty state are means over any states that are degenerate with them. Those within 0.3 eV can differ, since a flatter band nearby can outweigh that state.", "The rest of the states lies in shells that aren't named, such as most elements' outer s, or in no orbital, as between the atoms. Most metals' empty p shells aren't projected on, so their neighbours' counts and shares take in part of that weight.", "The d shell of U is wide enough to take in part of the neighbours' states, so its weight in the filled states can be too high.", "These states are calculated without spin–orbit coupling, which would split Te 5p.", "The remaining notes are on the crystal's structure and ground state.", "A partly filled 5f shell has several states in r²SCAN, and a calculation can end in one that is up to 0.1 eV per atom above the lowest, with another gap and another ranking of the magnetic orders. In our tests against measurement, r²SCAN bound uranium's fluorides and chlorides too strongly, by 0.06 to 0.24 eV per atom, and most at its highest valences.", "The ground state's moments on uranium are the spins alone, without the orbital moments that spin–orbit coupling brings. The real moments on uranium, and their order, may be quite different, or they may vanish.", "r²SCAN puts the filled 5f levels of uranium too high and the empty ones too low, so the real gap may be much wider than r²SCAN's, as it was by 1.5 to 2 eV in our tests of three dioxides.", "With spin–orbit coupling a gap in r²SCAN+rVV10 is usually too narrow, so it needn't be nearer the real one than the gap without.", "r²SCAN+rVV10 can choose the wrong magnetic order, or give one to a crystal that really has none."], "caution": "The crystal's structure or ground state is in some doubt; see the notes after the results.", "structure": {"cell": {"a": 6.433, "b": 9.494, "c": 11.453, "alpha": 105.95, "beta": 106.88, "gamma": 90.09}, "sites": [["U", "2i", 0.1227, 0.2669, 0.211], ["Te", "2i", 0.3051, 0.3108, 0.6722], ["Cl", "2i", 0.0442, 0.8036, 0.4346], ["Cl", "2i", 0.0274, 0.9664, 0.7753], ["Cl", "2i", 0.1572, 0.7532, 0.9948], ["Cl", "2i", 0.1325, 0.5959, 0.6663], ["Cl", "2i", 0.2617, 0.5197, 0.2035], ["Cl", "2i", 0.2785, 0.3498, 0.8754], ["Cl", "2i", 0.3845, 0.1411, 0.1057], ["Cl", "2i", 0.4134, 0.2988, 0.429], ["Cl", "2i", 0.4769, 0.0945, 0.6676]], "relaxed_in": "r²SCAN+rVV10", "starting_structure": "a guess, made by putting other elements into another crystal's structure, and relaxing or resizing it with learned potentials"}, "values": {"filled_shells": {"U 6d": {"electrons_per_atom": 2.5, "centre_eV": null, "lower_mark_eV": null, "upper_mark_eV": -2.2}, "U 5f": {"electrons_per_atom": 2.7, "centre_eV": -1.23, "lower_mark_eV": -2.4, "upper_mark_eV": 0.0}, "Te 5s": {"electrons_per_atom": 1.9, "centre_eV": -11.64, "lower_mark_eV": -17.0, "upper_mark_eV": -2.8}, "Te 5p": {"electrons_per_atom": 2.6, "centre_eV": null, "lower_mark_eV": null, "upper_mark_eV": -3.9}, "Cl 3p": {"electrons_per_atom": 5.2, "centre_eV": -2.39, "lower_mark_eV": -4.3, "upper_mark_eV": -1.3}}, "shares_within_0.3_eV_of_the_valence_band_top_percent": {"U 5f": 99}, "shares_within_0.3_eV_of_the_conduction_band_bottom_percent": {"U 5f": 82, "Cl 3p": 15, "Te 5p": 1, "the rest": 2}, "shares_of_the_highest_filled_state_percent": {"U 5f": 99}, "shares_of_the_lowest_empty_state_percent": {"U 5f": 72, "Cl 3p": 20, "Te 5p": 4, "U 6d": 1, "the rest": 3}}, "ground_state": {"method": "r²SCAN+rVV10", "program": "our DFT code", "energy_above_hull_meV_per_atom": 0, "magnetic_order": "antiferromagnetic", "kind_of_order_is_decided_in_this_method": false}, "notes_on_the_results": {"notes": ["Part of U 6d lies far down, among the s bands, which pull its lower mark down to −14.8 eV, and can pull its centre too, which comes out at −5.43 eV, so neither is given as a value.", "Part of Te 5p lies far down, among the s bands, which pull its lower mark down to −15.4 eV, and can pull its centre too, which comes out at −6.35 eV, so neither is given as a value.", "The remaining notes are on the crystal's structure and ground state.", "The magnetic order is undecided, since the lowest states are too close to rank with confidence."]}, "run_times": {"this_property": ["Our DFT code, r²SCAN+rVV10 single point with density of states (22 atoms, 36 k-points, 324-point k-mesh for the density of states, spin-polarised): 7.7 min on 16 vCPUs (Intel Xeon)."]}}